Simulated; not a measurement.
{"formula": "BiVO4", "space_group": "I4_1/a", "property": "the band gap as a Kohn–Sham gap plus an explicit derivative discontinuity", "method": {"name": "the GLLB-SC potential, starting from the crystal as relaxed in r²SCAN", "program": "GPAW 26.7.0", "run_in": "GLLB-SC", "in_general": "Kuisma and colleagues' potential (2010) models exact exchange, and jumps when an electron is added. It runs self-consistently on the ground state's structure, in any antiferromagnetic order, without spin–orbit coupling. Against measured gaps (Tran and Blaha's list, 2017), at measured cells, ours err by 0.35 eV without bias for 29 common s–p semiconductors. They average 0.8 eV too high for 19 wide-gap insulators, and 0.9 too low for four copper(I) compounds. GPAW gives the levels and the discontinuity, and our own scripts find the band edges. Any check in JDFTx uses pseudopotentials from an atomic solver of our own, since it can't read GPAW's files."}, "values": {"band_gap_in_GLLB-SC_in_eV": 3.34, "excess_of_the_least_direct_gap_over_the_band_gap_in_GLLB-SC_in_eV": 0.08}, "structure": {"origin_choice": 2, "cell": {"a": 5.121, "c": 11.624}, "sites": [["Bi", "4a", 0, 0.25, 0.125], ["V", "4b", 0, 0.25, 0.625], ["O", "16f", 0.1391, -0.001, 0.2963]], "relaxed_in": "r²SCAN", "starting_structure": "a calculated one from the Materials Project"}, "notes_on_the_results": {"notes": ["Band gap in GLLB-SC, by GPAW, on the structure that r²SCAN gave: 3.34 eV, indirect, from a point near k = (0.35, 0.33, 0) to a point near k = (0.09, 0.51, 0). The least direct gap is 3.42 eV, at a point near k = (0.11, 0.46, 0). Here k is in the reciprocal axes of the conventional cell.", "The Kohn–Sham levels lie 2.64 eV apart, and the derivative discontinuity raises the empty ones by 0.71 eV.", "Band gap in r²SCAN itself, by our DFT code in the ground state: 2.42 eV, indirect, from a point near k = (0.32, 0.35, 0) to a point near k = (0.09, 0.5, 0)."]}, "run_times": {"this_calculation": ["GPAW, GLLB-SC ground state and band-edge search (12 atoms, 75 k-points): 3.0 min on 16 vCPUs (Intel Xeon)."]}}